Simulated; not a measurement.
{"formula": "Ti6C2O", "space_group": "P4_2/mnm", "property": "relaxed structure and formation energy", "method": {"name": "r²SCAN", "program": "dft", "known_error": "On alloys and other crystals with few anions or none in our tests, it missed measured formation enthalpies by 0.05 eV per atom and volumes by 1.5% on average. Its competing phases and elements may have used any of our builds. Put on one zero, their energies agreed within 0.13 meV per atom in nine of ten, but about one magnetic run in fifty ended in another state."}, "notes": ["A learned potential took the relaxation's first steps, and DFT finished it. No distortion of lower symmetry was looked for, except any that an order of spins or orbitals brings, so the crystal may be unstable against one.", "The hull is built from a list of measured and predicted phases of these elements, in the same method. Most of those were relaxed by a learned potential and then loosely by DFT, which in a few left the potential's cell as it was.", "In our tests the cohesive energies of 22 transition metals missed by 0.4 eV per atom on average, and a compound carries its elements' errors in proportion.", "The states at the Fermi level are averaged over about 0.1 eV.", "A label such as Ti1 counts that element's sites, in the structure's order.", "The formation energy is relative to ω-Ti (lower in r²SCAN than its usual form), graphite and O₂ molecules.", "Our list of phases has no other structure of this formula, so none was compared."], "values": {"formation_energy_eV_per_atom": -1.178, "energy_above_hull_meV_per_atom": 4, "cohesive_energy_eV_per_atom": 6.31, "band_gap_eV": 0.0, "states_at_fermi_level_per_eV_per_atom": 0.5, "unenhanced_sommerfeld_coefficient_mJ_per_K2_per_mol_of_atoms": 1.18, "density_g_per_cm3": 4.73, "volume_Å3_per_atom": 12.76, "magnetic_order": "none", "dimensions_of_bonding": 3, "is_polar": false, "nearest_neighbours_Å": {"Ti–C": 2.09, "Ti–O": 2.09}, "neighbours": {"Ti1": "1 O at 2.11 Å, 2 C at 2.11 Å and 11 Ti at 2.84 to 3.10 Å", "Ti2": "2 C at 2.09 and 2.11 Å, 1 O at 2.09 Å and 11 Ti at 2.88 to 3.10 Å", "C": "6 Ti (2 at 2.09 and 4 at 2.11 Å) [CTi₆ octahedron, angles 85 to 95°]", "O": "6 Ti (4 at 2.09 and 2 at 2.11 Å) [OTi₆ octahedron, angles 87 to 93°]"}, "lowest_mixture_of_other_formulas": [{"formula": "Ti3C2", "space_group": "Fddd", "share_of_atoms": 0.556, "formation_energy_eV_per_atom": -0.903, "structure_is_from": "Alexandria"}, {"formula": "Ti3O", "space_group": "Cmmm", "share_of_atoms": 0.444, "formation_energy_eV_per_atom": -1.531, "structure_is_from": "our own calculations"}], "energy_above_that_mixture_meV_per_atom": 4}, "structure": {"cell": {"a": 4.987, "c": 9.24}, "sites": [["Ti", "4f", 0.2987, 0.2987, 0], ["Ti", "8j", 0.296, 0.296, 0.3355], ["C", "4e", 0, 0, 0.3311], ["O", "2a", 0, 0, 0]], "relaxed_in": "r²SCAN", "before_relaxation": {"source": "a calculated one from the Open Quantum Materials Database", "space_group": "P4_2/mnm", "cell": {"a": 4.997, "c": 9.249}, "sites": [["Ti", "4f", 0.2986, 0.2986, 0], ["Ti", "8j", 0.296, 0.296, 0.3351], ["C", "4e", 0, 0, 0.3316], ["O", "2a", 0, 0, 0]]}}, "notes_on_the_results": {"notes": ["Through its 2 C and 1 O, each Ti shares an edge with 1 Ti, and corners with 13 Ti (Ti–C/O–Ti 89 to 180°).", "The Ti₃O in the mixture lies 6 meV per atom below a measured form, which is in space group P-31c (COD 1529954).", "The relaxed crystal is itself among the listed phases, one from OQMD.", "No lower state came from starting with parallel spins."]}, "run_times": {"relaxation_and_ground_state": ["The learned potential PET-MAD, first guess at the structure, which DFT may not use (18 atoms): 11 s on 4 vCPUs (Intel Xeon).", "r²SCAN single point, 5 runs (18 atoms): from 10 s (150 k-points, light settings) to 27 s (384 k-points) on 4 vCPUs (AMD EPYC), summing to 91 s.", "r²SCAN relaxation (18 atoms, 192 k-points, 6 steps): 10 s on 16 vCPUs (AMD EPYC).", "r²SCAN single point with band energies (18 atoms, 192 k-points, bands at 123 k-points): 21 s on 16 vCPUs (Intel Xeon).", "Together these used 15 vCPU-minutes."]}}